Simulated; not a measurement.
{"formula": "Sr2Ni5Zn5", "space_group": "Pmmm", "property": "optical response and colour of a metal", "method": {"name": "r²SCAN", "program": "dft", "known_error": "In our tests on 21 metals, its reflectance near 633 nm missed the measured one by 4 percentage points in the median, but by 19 to 28 in copper, TiN and AuAl₂, and in an earlier test by 38 in VN."}, "notes": ["The spectrum is that of independent particles, without local fields or spin–orbit coupling. The free electrons' damping isn't calculated, but taken as 0.1 eV. The transitions between bands are smeared by 0.1 eV, and their lifetimes, which would smooth peaks and dips, are left out.", "A reflectance is a flat surface's at normal incidence, and the colour is that of its mirror reflection in daylight. They and ε are means over polarisations. The film is free-standing and has that mean ε, and the sunlight is AM1.5G. The sphere is far smaller than the wavelength, and a value for a range is a mean over photon energy.", "The lowest plasmon is taken as the first energy at which ε₁ rises through zero with an ε₂ under 2, or under 5 if that zero is sharp. The strongest peak of energy loss can lie far higher. Over 8 eV ε₁ often grazes zero, so the plasmon can be many eV wide, and another zero could have counted. Its energy hasn't been tested against measurement."], "values": {"unscreened_plasma_energy_of_free_electrons_eV": 4.38, "least_unscreened_plasma_energy_over_polarisations_eV": 3.06, "polarisation_of_plasmon_and_onset": "along a", "lowest_plasmon_eV": 11.76, "interband_onset_eV": null, "reflectance_percent": {"450 nm": 49, "550 nm": 55, "633 nm": 62, "650 nm": 64}, "permittivity_at_633_nm": {"ε1": -7.9, "ε2": 12}, "interband_ε2": {"0.5 eV": 59, "0.75 eV": 42, "1 eV": 37, "1.25 eV": 28, "1.5 eV": 20, "2 eV": 12, "3 eV": 10, "5 eV": 4.4}, "plasmonic_quality_−ε1/ε2_at_633_nm": 0.65, "colour_CIELAB": {"L*": 80, "a*": 3, "b*": 8, "C*": 8}, "sunlight_absorbed_by_an_opaque_piece_percent": 36, "daylight_through_a_10_nm_film_percent": 37, "width_of_hyperbolic_range_eV": 0.0, "absorption_of_a_small_sphere_in_water_um2_per_um3": {"400 to 700 nm": 23, "700 to 1350 nm": 4.7}, "mean_interband_ε2_from_800_to_2500_nm": 35}, "structure": {"cell": {"a": 3.912, "b": 5.271, "c": 9.165}, "sites": [["Sr", "1a", 0, 0, 0], ["Sr", "1g", 0, 0.5, 0.5], ["Ni", "1d", 0.5, 0, 0.5], ["Ni", "4v", 0.5, 0.2473, 0.2526], ["Zn", "1f", 0.5, 0.5, 0], ["Zn", "2q", 0, 0, 0.3327], ["Zn", "2r", 0, 0.5, 0.1788]], "relaxed_in": "r²SCAN", "starting_structure": "a calculated one from the Alexandria database"}, "ground_state": {"method": "r²SCAN", "program": "dft", "energy_above_hull_meV_per_atom": 35, "magnetic_order": "none"}, "notes_on_the_results": {"notes": ["The free electrons' plasma energy is 4.38 eV (6.2 along a, 3.1 along b and 3.1 along c). The plasmon is given for light polarised along a, where the crystal conducts best. That polarisation's ε₁ first rises through zero at 8.10 eV, but with an ε₂ of 2.4 that is too damped to count as a plasmon. With such a loss a zero counts only if its width is under a fifth of its energy, and this one's width is more than that energy. The lowest zero that is sharp, or has little loss, is the plasmon at 11.76 eV.", "For light polarised along a, the ε₂ of the transitions between bands is already over 1 at 0.3 eV, the lowest energy that is looked at, so no onset is given. A clear window, in which it stays under 1 just above the plasmon, is looked for only where the plasmon lies under 5 eV.", "At 633 nm, by axis, ε is −14 + 9.6i along a, −6.2 + 14i along b and −3.4 + 13i along c. Depending on the polarisation, it reflects 76% along a, 59% along b and 52% along c, a contrast of 24 points.", "The absorption of a small sphere of it in water has no strong, clear peak between 0.5 and 5 eV, but rises to 111 μm² per μm³ by 5 eV. The sphere's plasmon needs ε₁ near −3.5 and a small ε₂.", "From 0.67 eV to 1.00 eV, ε₁ is negative for one polarisation and positive for another, and that is the widest of several such stretches. But to count as hyperbolic it has to be larger in size than ε₂ in both, and no such range is 0.05 eV wide. Within that stretch it comes nearest at 0.80 eV, where ε is −76 + 34i along a, 7.4 + 42i along b and −18 + 55i along c."]}, "run_times": {"this_property": ["r²SCAN single point with independent-particle optics (12 atoms, 336 k-points, 168-point k-mesh for the optics, 181 bands, k·p interpolation between the k-points): 3.1 min on 4 vCPUs (AMD EPYC)."]}}